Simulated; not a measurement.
{"formula": "BaLaAuTe2Se", "space_group": "Cmcm", "property": "large polarons", "method": {"name": "r²SCAN+rVV10, by Fröhlich's model and Feynman's solution of it, from the band masses, the Born charges and the vibrations at Γ, with the response to a field in r²SCAN", "program": "dft", "known_error": "In our tests on six simple semiconductors and halides, the electrons' coupling lay within 20% of the value that follows from measurements in five (listed by Devreese, arXiv:cond-mat/0004497) and was half of it in CuCl (whose measured phonon we took from memory), and holes, edges of d or f bands and compounds of Pb, Bi or Po weren't tested."}, "notes": ["Spin–orbit coupling is left out. Where an edge is made of the levels of Au or Te or Se, other than s levels, it can change that carrier's mass severalfold, and the other values change with the mass.", "Masses are in electron masses, at the polar phonons' energy from each band edge, and α is the Fröhlich coupling. The model leaves out short-range forces, which can trap a carrier whatever its α.", "Here k is in the reciprocal vectors of the cell that is given.", "The remaining notes are on the crystal's structure and ground state.", "Without spin–orbit coupling, a narrow gap in r²SCAN+rVV10 of a compound of Sb, Te, Hg or Tl can be too wide as well as too narrow.", "With spin–orbit coupling a gap in r²SCAN+rVV10 is usually too narrow, so it needn't be nearer the real one than the gap without."], "caution": "Some of these results are doubtful; see the notes after them.", "values": {"electron_frohlich_coupling": null, "electron_polaron_binding_meV": null, "electron_polaron_mass_m_e": null, "hole_frohlich_coupling": null, "hole_polaron_binding_meV": null, "hole_polaron_mass_m_e": null, "mean_longitudinal_polar_phonon_meV": null}, "structure": {"cell": {"a": 4.509, "b": 14.891, "c": 11.219}, "sites": [["Ba", "4c", 0, 0.2661, 0.25], ["La", "4a", 0, 0, 0], ["Au", "4c", 0, 0.5305, 0.25], ["Te", "8f", 0, 0.3518, 0.5605], ["Se", "4c", 0, 0.9263, 0.25]], "relaxed_in": "r²SCAN+rVV10", "starting_structure": "a calculated one from the Open Quantum Materials Database"}, "ground_state": {"method": "r²SCAN+rVV10", "program": "dft", "energy_above_hull_meV_per_atom": 19, "magnetic_order": "none"}, "notes_on_the_results": {"notes": ["A polar vibration is so soft that the coupling depends on small errors in the forces. The lowest polar one lies at 8i cm⁻¹, and its kinetic energy is 73% Au and 16% Te. Adding (2.5 meV)² to the square of each vibration's energy changes the coupling by more than our limit of 8%.", "ε∞ is 8.31 and ε₀ is too large to be sure of, and 1/ε∞ − 1/ε₀, as a mean over directions, is 0.0626. The longitudinal polar modes that screen most lie between 1 and 22 meV. One mean stands for them only roughly. Of all this, only ε∞ counts as a value.", "Electrons, at a point near k = (0, 0.83, 0): the conductivity mass is 0.49, and α uses ⟨√m⟩² = 0.50. Summed over the polar modes, α is 1.55, and with a mean phonon of 13 meV the length √(ħ/2mω) is 23.9 Å. The polaron is bound by 21.1 meV, and its mass is 0.67. With the band's anisotropy, the coupling is taken to add to the polaron's mass as α = 1.75 would in a round band. None of these numbers for the electrons counts as a value, since they rest on that soft vibration.", "Holes, at Γ: the conductivity mass is 0.35, and α uses ⟨√m⟩² = 0.43. Summed over the polar modes, α is 1.32, and with a mean phonon of 14 meV the length √(ħ/2mω) is 24.8 Å. The polaron is bound by 19.4 meV, and its mass is 0.51. With the band's anisotropy, the coupling is taken to add to the polaron's mass as α = 1.97 would in a round band. By direction and band, the masses run from about 0.16 to 1.4 or more, so one mass stands for them only roughly. None of these numbers for the holes counts as a value, since they rest on that soft vibration.", "The lowest vibration at Γ, at 8i cm⁻¹, is too near zero to tell whether the crystal would distort.", "With so narrow a calculated gap, ε∞ and a light band's mass can be far off, and the polarons' values with them."]}, "run_times": {"this_property": ["r²SCAN+rVV10 finite-difference Γ-point phonons with their ground state, 2 runs (12 atoms): 1.8 min (81 k-points) and 6.6 min (288 k-points) on 16 vCPUs (AMD EPYC).", "r²SCAN DFPT permittivity and Born charges with their ground state (12 atoms, 81 k-points, further k-points of its own for the field's response): 61 s on 16 vCPUs (AMD EPYC).", "r²SCAN+rVV10 single point with band energies, 2 runs (12 atoms, 24 k-points): 14 s (bands at 56 k-points) and 19 s (bands at 99 k-points) on 16 vCPUs (AMD EPYC).", "r²SCAN+rVV10 single point with band energies (12 atoms, 24 k-points, bands at 1 k-point): 12 s on 4 vCPUs (AMD EPYC).", "Together these used 2.7 vCPU-hours."]}}